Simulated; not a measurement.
{"formula": "CrSe2", "space_group": "R3m", "property": "magnetic ground state among collinear orders", "method": {"name": "r²SCAN+rVV10", "program": "dft", "known_error": "On insulators without a U in our tests, it told rightly whether a magnet has a net moment or is an antiferromagnet in 124 of 135, missed measured ordered moments by 0.4 μB on average, and gave an order to 9 of 22 that really have none. Its competing phases and elements may have used any of our builds. Put on one zero, their energies agreed within 0.13 meV per atom in nine of ten, but about one magnetic run in fifty ended in another state."}, "notes": ["The moments are spins alone, and a site's is that within a sphere whose radius is about 0.4 of its atom's shortest bond.", "A label such as Se1 counts that element's sites, in the structure's order.", "Without a U, the gap in r²SCAN+rVV10 of a compound with moments on an open d shell can be several times too narrow."], "caution": "Some of these results are doubtful; see the notes after them.", "structure": {"cell": {"a": 3.302, "c": 19.253}, "sites": [["Cr", "3a", 0, 0, 0], ["Se", "3a", 0, 0, 0.252], ["Se", "3a", 0, 0, 0.4148]], "relaxed_in": "r²SCAN+rVV10", "starting_structure": "a guess, made by putting other elements into another crystal's structure, and relaxing or resizing it with learned potentials"}, "values": {"magnetic_order": "antiferromagnetic", "kind_of_order_is_decided_in_this_method": false, "net_moment_μB_per_formula_unit": 0.0, "site_moments_μB": {"Cr": [2.16, -2.16], "Se1": [0.07, -0.07], "Se2": [0.07, -0.07]}, "list_of_orders": [{"order": "the ground state's order (spins opposed in 2/3 of the Cr–Cr pairs at 3.30 Å, 1/3 at 5.72 Å and half at 6.69 Å)", "energy_meV_per_magnetic_atom": -153}, {"order": "spins opposed in 2/3 of the Cr–Cr pairs at 3.30 Å, 2/3 at 5.72 Å and 2/3 at 6.69 Å", "energy_meV_per_magnetic_atom": -110}, {"order": "spins opposed in 2/3 of the Cr–Cr pairs at 3.30 Å, 2/3 at 5.72 Å and 1/3 at 6.69 Å", "energy_meV_per_magnetic_atom": -107}, {"order": "parallel spins", "energy_meV_per_magnetic_atom": 0}]}, "ground_state": {"method": "r²SCAN+rVV10", "program": "dft", "energy_above_hull_meV_per_atom": 151}, "notes_on_the_results": {"notes": ["By their coarse meshes of k-points, the list's energies can be several meV off.", "Another structure of this formula, one from the Materials Project in space group P-3m1, lies 107 meV per atom below the crystal.", "The magnetic order is undecided, since the states that were compared may fill their orbitals differently. The values are for the one that ends lowest. Spins are opposed in 2/3 of the Cr–Cr pairs at 3.30 Å.", "This is the lowest state found from 15 collinear starts. The list's distances and energies, per Cr, are from rougher runs with fewer k-points, on one structure close to the final one. With the two compared states relaxed and with the full k-points, this state lies 105 meV per Cr below parallel spins. The list leaves out further states, from +14.3 up. In the list, the states at −110, −107 and 0 are metals.", "This order drops a symmetry axis through the Cr ions, whose partly filled d level can then take a filling of its orbitals that parallel spins may have missed. So its difference from parallel spins may not be a coupling of the spins, and the order is in doubt.", "In its magnetic order, a distortion strains the crystal by up to 0.8% and shifts atoms by up to 0.01 Å, which is averaged out in the structure that is given."]}}